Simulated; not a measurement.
{"material": "amorphous SiO₂/largely crystalline HfO₂ with an oxide layer of 75% Ti and 25% Tc", "family": "dipole layers between amorphous silica and largely crystalline hafnia", "design": {"dopant": "Tc", "codopant": "Ti", "share": 75}, "added_cations_1e14_per_cm2": {"Tc": 1.81, "Ti": 5.44}, "method": "Learned potentials made this structure. NEP89 quenched the two films, and PET-MAD relaxed them, and then, with every mass set to 25 u, melted the middle of the stack at 5000 K, held it at 3200 K for 4.5 ps, cooled it to 1400 K in 9 ps and then to 100 K, and relaxed it. r²SCAN at 500 eV (PAW, Γ point, dipole correction) then relaxed it for up to 12 steps, towards 0.12 eV/Å. Atoms tagged 0 stayed where the potentials put them, and those tagged 2 moved as one body. The undoped stacks' and crystalline oxides' values were calculated beforehand in the DFT code, with the same PAW files. A threshold shift is the vacuum step of a blank, which is the same stack with a layer of HfO₂, less this stack's. In trials with Tc alone, no chain of bonds joined the silica to the hafnia in 8 of 11 cells. The shift of such a cell is that of two separate faces with the oxide between them, and not of a bonded gate stack.", "check_against_measurements": "This method missed its check: for six elements, differences between mean shifts were 0.32 V off, where 0.25 was allowed and predicting no change gives 0.44. That supports a large change's direction, and not its size. The other quantities are unchecked. No measured shift was compared for Tc. Measured with Ti alone, in other stacks: about +0.25 V for 1 nm of its oxide (Maeng et al., Applied Physics Letters 96, 082905, 2010).", "limits": "There is no silicon channel, gate metal or fixed charge, and the layer was put at the interface by hand. The potentials have no explicit long-range electrostatics. PET-MAD's energies favour large dipoles more than r²SCAN's do, so it probably exaggerates differences between layers. The slab's free faces can set its gap. The melt's height is fixed by an assumed volume for each oxide, which the added thickness mostly repeats.", "note": "This is one small glass. Its step scatters from glass to glass by 0.6 to 1.2 V, depending on the layer, so only the mean of many is a prediction. A state's shares are as the DFT code divides it among the atoms, and another division would give other shares.", "zero_of_the_shifts": "The blank only adds HfO₂ to HfO₂, which should shift nothing, yet its vacuum step lies 0.26 ± 0.05 V from that of the stack with no layer, for an unknown cause. So the zero of these shifts is unsure by about that much, and those from the blank were mostly more negative than the measured ones.", "threshold_shift_of_all_cells_V": {"mean": -0.349, "standard_error": 0.079, "cells": 114, "mean_from_the_stack_with_no_layer": -0.101}, "r2SCAN": {"vacuum_step_hafnia_less_silica_eV": -1.824, "slab_gap_eV": 1.898, "highest_filled_state_shares": {"O": 0.93, "Si": 0.0, "Hf": 0.01, "Ti": 0.05, "Tc": 0.01}, "lowest_empty_state_shares": {"O": 0.51, "Si": 0.01, "Hf": 0.01, "Ti": 0.02, "Tc": 0.46}, "threshold_shift_V": 0.817, "largest_force_left_eV_per_angstrom": 0.107, "dopants": {"Tc": {"effective_coordination_number": 3.91, "oxygen_bond_angstrom": 1.716, "share_of_its_oxygens_on_Si": 0.12, "share_of_its_oxygens_on_Hf": 0.25}, "Ti": {"effective_coordination_number": 4.35, "oxygen_bond_angstrom": 1.865, "share_of_its_oxygens_on_Si": 0.22, "share_of_its_oxygens_on_Hf": 0.67}}, "Si_O_Si_bridges": 44, "oxygens_on_one_Si": 8, "O_O_bonds": 0}, "structure_from_the_learned_potentials": {"cell_angstrom": [10.5, 10.5, 30.0], "elements": "O Si O Si O O O O O O Si O Si O O O O Si O Si O O O Si O O Si O O O O Si Si Si O O Si O Si O O O O O O O Si Si Si O Si O Si Si O Si O O O O Si O Si Si O O O O O O Si O O Hf O O Hf Hf Hf Hf O Hf O O Hf O Hf Hf Hf Hf O Hf O O O Hf O O Hf Hf O O O O O O O O O O O Hf Hf O O O O O Hf O Hf Hf O Hf Hf O O O Hf O O O O O O O Hf O O O O O O O O O Ti O O O O O Tc O Ti Ti O O O O Ti O O Tc O O Ti Ti O O O", "tags": "011100111010010010100100011001100000111000110001110100000111101111111011211212222112122221111221122112222122121211212221211211122221121111121211111111111111111111111111111", "positions_angstrom": [[3.092, 1.121, 7.694], [1.158, 9.287, 10.625], [5.333, 5.592, 9.906], [6.623, 8.43, 11.048], [2.183, 6.984, 5.903], [3.866, 6.94, 7.944], [1.868, 2.056, 9.813], [0.07, 8.149, 10.174], [4.589, 9.834, 13.215], [9.058, 6.115, 8.612], [3.869, 8.715, 12.28], [5.565, 9.463, 7.536], [1.804, 0.98, 8.66], [1.972, 4.019, 11.347], [3.583, 2.873, 5.88], [0.832, 9.074, 6.542], [10.11, 3.205, 10.006], [8.568, 6.41, 7.102], [1.858, 10.002, 9.363], [7.041, 9.083, 8.098], [3.903, 4.361, 8.177], [1.9, 9.889, 19.061], [1.005, 6.893, 8.215], [4.42, 4.039, 6.663], [9.868, 6.897, 6.212], [7.335, 7.015, 10.786], [7.946, 2.013, 12.459], [9.535, 0.22, 5.534], [8.294, 2.97, 8.163], [0.218, 10.299, 11.43], [4.991, 8.221, 11.218], [8.001, 0.454, 6.066], [0.483, 0.132, 6.268], [3.167, 1.306, 6.089], [6.786, 10.088, 5.328], [8.024, 4.979, 6.479], [1.674, 5.571, 11.169], [6.521, 5.246, 12.413], [7.793, 4.998, 13.439], [7.524, 7.674, 7.344], [7.779, 2.079, 5.888], [0.487, 0.898, 7.715], [6.978, 9.211, 9.684], [9.067, 5.969, 13.053], [7.997, 10.326, 7.595], [5.934, 3.531, 6.87], [3.774, 6.914, 6.299], [8.515, 3.17, 9.771], [0.088, 0.763, 12.711], [2.428, 8.87, 11.587], [7.532, 3.424, 6.811], [0.728, 6.969, 17.616], [3.947, 5.738, 9.05], [5.308, 9.598, 5.939], [4.627, 8.132, 5.588], [0.841, 7.464, 6.691], [4.285, 0.281, 5.522], [7.979, 2.037, 10.822], [7.035, 10.073, 15.324], [0.988, 0.257, 13.935], [0.954, 2.88, 10.844], [4.343, 5.45, 5.835], [10.38, 6.746, 9.355], [6.67, 5.545, 10.813], [7.697, 4.489, 10.19], [2.817, 1.091, 17.488], [0.604, 2.203, 12.245], [2.862, 6.123, 10.215], [5.931, 1.721, 17.271], [1.712, 0.873, 5.457], [0.034, 6.512, 13.554], [6.542, 1.393, 12.962], [3.624, 3.035, 22.665], [6.077, 8.096, 19.338], [6.397, 8.008, 17.223], [8.824, 8.282, 24.62], [7.245, 6.188, 16.869], [10.121, 3.03, 24.248], [2.21, 8.283, 23.147], [4.873, 3.031, 24.249], [6.345, 10.031, 22.857], [6.416, 1.58, 19.321], [5.102, 6.337, 19.622], [8.873, 6.53, 22.662], [8.899, 9.91, 20.324], [8.824, 1.284, 24.619], [10.121, 6.53, 24.247], [10.122, 10.03, 24.248], [7.458, 1.281, 23.144], [0.865, 8.068, 19.354], [2.297, 8.255, 21.032], [1.549, 4.982, 18.973], [8.196, 2.723, 16.075], [8.873, 10.03, 22.662], [3.575, 8.284, 24.623], [8.139, 9.267, 16.944], [1.826, 9.115, 16.32], [3.575, 4.788, 24.624], [2.209, 4.784, 23.148], [3.82, 2.955, 20.558], [0.105, 3.394, 19.444], [0.765, 4.781, 24.67], [3.575, 1.284, 24.622], [8.825, 4.783, 24.62], [1.096, 6.533, 22.859], [0.367, 5.678, 14.897], [8.875, 3.031, 22.661], [6.018, 8.28, 24.668], [10.177, 1.006, 20.268], [6.346, 3.03, 22.859], [6.13, 7.661, 14.485], [4.872, 10.03, 24.249], [1.332, 1.5, 18.971], [0.109, 6.031, 19.929], [6.017, 1.281, 24.67], [9.611, 10.047, 15.912], [1.096, 3.031, 22.86], [1.096, 10.033, 22.86], [7.459, 4.781, 23.144], [7.672, 1.286, 20.978], [2.208, 1.282, 23.148], [8.79, 6.549, 20.547], [7.282, 10.08, 18.846], [7.458, 8.282, 23.144], [3.549, 9.92, 20.509], [2.781, 4.842, 20.94], [2.599, 3.175, 18.981], [3.624, 10.032, 22.664], [4.872, 6.53, 24.248], [6.345, 6.531, 22.857], [3.624, 6.534, 22.664], [8.173, 2.682, 18.795], [4.801, 8.376, 20.953], [0.767, 8.281, 24.672], [2.591, 6.721, 19.123], [2.41, 1.319, 20.922], [9.06, 2.844, 20.601], [5.552, 3.308, 19.768], [7.639, 6.694, 18.916], [0.767, 1.28, 24.672], [8.133, 4.686, 21.013], [6.017, 4.78, 24.67], [7.518, 8.292, 20.939], [10.062, 8.32, 20.869], [9.643, 9.134, 18.557], [4.334, 9.271, 15.886], [3.092, 9.902, 17.387], [7.326, 5.184, 14.986], [3.541, 7.577, 13.516], [7.184, 9.192, 12.347], [6.038, 4.435, 17.172], [8.8, 7.379, 16.324], [6.494, 3.031, 16.242], [5.6, 2.936, 14.845], [6.41, 10.222, 13.649], [9.663, 3.206, 17.61], [0.041, 1.692, 17.438], [8.247, 3.464, 13.109], [9.021, 0.944, 13.066], [8.819, 4.981, 17.31], [0.519, 9.433, 15.083], [4.417, 9.372, 18.666], [4.208, 6.487, 16.021], [4.536, 7.791, 15.018], [0.031, 8.076, 13.95], [0.684, 4.375, 17.218], [3.709, 6.719, 20.638], [10.244, 5.992, 16.554], [1.312, 6.302, 12.551], [0.271, 5.612, 10.382], [4.858, 0.991, 20.428]]}, "structure_after_r2SCAN": {"cell_angstrom": [10.5, 10.5, 30.0], "elements": "O Si O Si O O O O O O Si O Si O O O O Si O Si O O O Si O O Si O O O O Si Si Si O O Si O Si O O O O O O O Si Si Si O Si O Si Si O Si O O O O Si O Si Si O O O O O O Si O O Hf O O Hf Hf Hf Hf O Hf O O Hf O Hf Hf Hf Hf O Hf O O O Hf O O Hf Hf O O O O O O O O O O O Hf Hf O O O O O Hf O Hf Hf O Hf Hf O O O Hf O O O O O O O Hf O O O O O O O O O Ti O O O O O Tc O Ti Ti O O O O Ti O O Tc O O Ti Ti O O O", "tags": "011100111010010010100100011001100000111000110001110100000111101111111011211212222112122221111221122112222122121211212221211211122221121111121211111111111111111111111111111", "positions_angstrom": [[3.092, 1.121, 7.694], [1.137, 9.214, 10.585], [5.372, 5.612, 9.801], [6.615, 8.344, 11.024], [2.183, 6.984, 5.903], [3.866, 6.94, 7.944], [1.821, 2.034, 9.833], [0.031, 8.083, 10.172], [4.426, 9.571, 13.218], [9.058, 6.115, 8.612], [3.822, 8.492, 12.174], [5.565, 9.463, 7.536], [1.804, 0.98, 8.66], [1.901, 3.921, 11.443], [3.583, 2.873, 5.88], [0.832, 9.074, 6.542], [10.01, 3.04, 10.205], [8.568, 6.41, 7.102], [1.836, 9.988, 9.358], [7.041, 9.083, 8.098], [3.903, 4.361, 8.177], [1.361, 9.161, 19.016], [1.005, 6.893, 8.215], [4.42, 4.039, 6.663], [9.868, 6.897, 6.212], [7.353, 6.938, 10.798], [7.754, 1.789, 12.35], [9.535, 0.22, 5.534], [8.294, 2.97, 8.163], [0.231, 10.194, 11.45], [4.977, 8.135, 11.101], [8.001, 0.454, 6.066], [0.483, 0.132, 6.268], [3.167, 1.306, 6.089], [6.786, 10.088, 5.328], [8.024, 4.979, 6.479], [1.636, 5.463, 11.179], [6.343, 5.112, 12.3], [7.568, 4.753, 13.331], [7.524, 7.674, 7.344], [7.779, 2.079, 5.888], [0.487, 0.898, 7.715], [7.002, 9.166, 9.692], [8.892, 5.652, 12.954], [7.997, 10.326, 7.595], [5.934, 3.531, 6.87], [3.774, 6.914, 6.299], [8.449, 3.066, 9.786], [-0.003, 0.616, 12.741], [2.383, 8.685, 11.511], [7.532, 3.424, 6.811], [0.205, 6.479, 17.559], [3.947, 5.738, 9.05], [5.308, 9.598, 5.939], [4.627, 8.132, 5.588], [0.841, 7.464, 6.691], [4.285, 0.281, 5.522], [7.761, 1.906, 10.716], [6.633, 9.808, 15.425], [0.667, 0.022, 14.068], [0.914, 2.749, 10.954], [4.343, 5.45, 5.835], [10.384, 6.695, 9.341], [6.657, 5.486, 10.75], [7.705, 4.428, 10.188], [2.258, 0.376, 17.466], [0.669, 2.021, 12.36], [2.878, 6.007, 10.269], [5.27, 0.949, 17.344], [1.712, 0.873, 5.457], [-0.194, 6.254, 13.499], [6.39, 1.128, 12.899], [3.024, 2.282, 22.654], [5.532, 7.375, 19.283], [5.927, 7.402, 17.164], [8.224, 7.528, 24.608], [6.766, 5.57, 16.73], [9.521, 2.277, 24.236], [1.61, 7.53, 23.136], [4.273, 2.278, 24.238], [5.744, 9.278, 22.846], [5.83, 0.854, 19.353], [4.539, 5.618, 19.574], [8.273, 5.777, 22.651], [8.306, 9.2, 20.341], [8.224, 0.53, 24.608], [9.521, 5.777, 24.236], [9.522, 9.277, 24.237], [6.858, 0.528, 23.133], [0.291, 7.373, 19.368], [1.717, 7.527, 21.021], [1.002, 4.23, 19.039], [7.61, 2.043, 16.051], [8.273, 9.276, 22.651], [2.975, 7.531, 24.612], [7.692, 8.675, 16.945], [1.384, 8.488, 16.197], [2.974, 4.034, 24.612], [1.608, 4.031, 23.137], [3.218, 2.182, 20.564], [-0.488, 2.722, 19.457], [0.165, 4.028, 24.659], [2.974, 0.531, 24.611], [8.224, 4.029, 24.609], [0.496, 5.78, 22.848], [0.102, 5.44, 14.871], [8.274, 2.278, 22.65], [5.418, 7.527, 24.656], [9.585, 0.3, 20.238], [5.746, 2.277, 22.848], [6.042, 7.479, 14.399], [4.272, 9.277, 24.238], [0.738, 0.753, 18.924], [-0.495, 5.346, 19.838], [5.417, 0.527, 24.659], [9.177, 9.482, 15.95], [0.495, 2.278, 22.849], [0.496, 9.28, 22.848], [6.859, 4.028, 23.133], [7.09, 0.564, 20.983], [1.608, 0.529, 23.137], [8.193, 5.821, 20.516], [6.728, 9.392, 18.871], [6.858, 7.528, 23.133], [2.969, 9.18, 20.484], [2.181, 4.083, 20.937], [2.004, 2.403, 18.985], [3.024, 9.279, 22.653], [4.272, 5.777, 24.237], [5.744, 5.777, 22.846], [3.024, 5.781, 22.652], [7.59, 1.992, 18.78], [4.228, 7.637, 20.915], [0.166, 7.528, 24.66], [2.019, 5.98, 19.125], [1.814, 0.555, 20.909], [8.472, 2.126, 20.587], [4.942, 2.572, 19.772], [7.089, 5.981, 18.862], [0.166, 0.527, 24.66], [7.548, 3.956, 20.997], [5.417, 4.027, 24.658], [6.92, 7.546, 20.92], [9.456, 7.591, 20.86], [9.106, 8.517, 18.571], [3.892, 8.632, 15.795], [2.6, 9.205, 17.326], [7.01, 4.927, 14.825], [3.573, 7.188, 13.26], [7.091, 9.029, 12.397], [5.604, 3.726, 17.018], [8.34, 6.804, 16.352], [5.908, 2.194, 16.278], [5.058, 2.122, 14.852], [6.209, 9.994, 13.677], [9.096, 2.62, 17.621], [-0.493, 1.124, 17.395], [8.006, 3.222, 13.04], [8.909, 0.802, 12.915], [8.333, 4.331, 17.14], [0.11, 9.082, 15.035], [3.88, 8.649, 18.645], [4.278, 5.82, 15.662], [4.434, 7.293, 14.852], [-0.354, 7.826, 13.815], [0.178, 3.799, 17.244], [3.161, 5.998, 20.616], [9.827, 5.436, 16.5], [1.142, 6.153, 12.554], [0.302, 5.499, 10.285], [4.276, 0.249, 20.445]]}, "run_times": ["melt and quench of 2 cells with the learned potential PET-MAD, 64 runs (171 atoms): 2,274 to 5,690 s each on 4 vCPUs (AMD EPYC, Intel Xeon).", "r²SCAN relaxation, 128 runs (171 atoms): 137 to 883 s each on 16 vCPUs (AMD EPYC, Intel Xeon).", "HSE06 single point, 3 runs (171 atoms): 1,009 to 1,162 s each on 16 vCPUs (AMD EPYC)."]}